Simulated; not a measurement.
{"formula": "Mg2Rh5GaP2", "space_group": "P4/mbm", "property": "relaxed structure and formation energy", "method": {"name": "r²SCAN", "program": "dft", "known_error": "On compounds other than oxides and halides in our tests, it missed measured formation enthalpies by 0.06 eV per atom and volumes by 1.6% on average. Its competing phases and elements may have used any of our builds. Put on one zero, their energies agreed within 0.13 meV per atom in nine of ten, but about one magnetic run in fifty ended in another state."}, "notes": ["A learned potential took the relaxation's first steps, and DFT finished it. No distortion of lower symmetry was looked for, except any that an order of spins or orbitals brings, so the crystal may be unstable against one.", "The hull is built from a list of measured and predicted phases of these elements, in the same method. Most of those were relaxed by a learned potential and then loosely by DFT, which in a few left the potential's cell as it was.", "In our tests the cohesive energies of 22 transition metals missed by 0.4 eV per atom on average, and a compound carries its elements' errors in proportion.", "The states at the Fermi level are averaged over about 0.1 eV.", "A label such as Rh1 counts that element's sites, in the structure's order.", "Our list of phases has no other structure of this formula, so none was compared."], "structure": {"cell": {"a": 9.303, "c": 3.324}, "sites": [["Mg", "4g", 0.1717, 0.6717, 0], ["Rh", "2c", 0, 0.5, 0.5], ["Rh", "8j", 0.0734, 0.2092, 0.5], ["Ga", "2a", 0, 0, 0], ["P", "4g", 0.3704, 0.8704, 0]], "relaxed_in": "r²SCAN", "before_relaxation": {"source": "a calculated one from the Alexandria database", "space_group": "P4/mbm", "cell": {"a": 9.402, "c": 3.336}, "sites": [["Mg", "4g", 0.1718, 0.6718, 0], ["Rh", "2c", 0, 0.5, 0.5], ["Rh", "8j", 0.0738, 0.2086, 0.5], ["Ga", "2a", 0, 0, 0], ["P", "4g", 0.3711, 0.8711, 0]]}}, "values": {"formation_energy_eV_per_atom": -0.763, "energy_above_hull_meV_per_atom": 42, "cohesive_energy_eV_per_atom": 4.79, "band_gap_eV": 0.0, "states_at_fermi_level_per_eV_per_atom": 0.3, "unenhanced_sommerfeld_coefficient_mJ_per_K2_per_mol_of_atoms": 0.7, "density_g_per_cm3": 8.02, "volume_Å3_per_atom": 14.38, "magnetic_order": "none", "dimensions_of_bonding": 3, "is_polar": false, "nearest_neighbours_Å": {"Rh–P": 2.3, "Mg–P": 2.61, "Rh–Ga": 2.65}, "neighbours": {"Mg": "3 P (1 at 2.61 and 2 at 2.83 Å) and 6 Rh (2 at 2.80 and 4 at 2.92 Å)", "Rh1": "4 P at 2.38 Å, 4 Rh at 2.79 Å and 4 Mg at 2.80 Å", "Rh2": "2 P at 2.30 Å (93° apart), 2 Ga at 2.65 Å, 4 Rh (1 at 2.79, 1 at 2.86 and 2 at 2.92 Å) and 2 Mg at 2.92 Å", "Ga": "8 Rh at 2.65 Å [cube]", "P": "6 Rh (4 at 2.30 and 2 at 2.38 Å) and 3 Mg (1 at 2.61 and 2 at 2.83 Å)"}, "shortest_distances_of_other_pairs_Å": {"Mg–Mg": 3.32, "Ga–Ga": 3.32, "Mg–Ga": 3.45}, "lowest_mixture_of_other_formulas": [{"formula": "Mg4Rh4P3", "space_group": "C2/c", "share_of_atoms": 0.367, "formation_energy_eV_per_atom": -0.817, "structure_is_from": "our own calculations"}, {"formula": "Rh2P", "space_group": "Fm-3m", "share_of_atoms": 0.3, "formation_energy_eV_per_atom": -0.844, "structure_is_from": "the Materials Project"}, {"formula": "MgRh3Ga2", "space_group": "P-3m1", "share_of_atoms": 0.2, "formation_energy_eV_per_atom": -0.778, "structure_is_by_analogy": true}, {"formula": "MgRh2Ga", "space_group": "Fm-3m", "share_of_atoms": 0.133, "formation_energy_eV_per_atom": -0.731, "structure_is_from": "the Materials Project"}], "energy_above_that_mixture_meV_per_atom": 42}, "notes_on_the_results": {"notes": ["Through its 3 P, Mg shares edges with 1 Mg and 2 Rh, and corners with 4 Mg (Mg–P–Mg 127°) and 14 Rh. Through its 4 P, Rh1 shares edges with 4 Mg and 6 Rh, and corners with 4 Mg and 8 Rh (Rh–P–Rh 136°). Through its 2 P, Rh2 shares edges with 2 Rh, and corners with 6 Mg and 6 Rh (Rh–P–Rh 93 to 145°). That count leaves out Ga.", "The formation energy is relative to hcp Mg, fcc Rh, α-Ga and black P (measured enthalpies usually start from red P or else from white P, which lies higher).", "No lower state came from starting with parallel spins.", "Its electrons could fill whole bands, but these overlap the next by at least 1.42 eV."]}, "run_times": {"relaxation_and_ground_state": ["The learned potential PET-MAD, first guess at the structure, which DFT may not use (20 atoms): 14 s on 4 vCPUs (Intel Xeon).", "r²SCAN single point, 4 runs (20 atoms): from 18 s (108 k-points, light settings) to 80 s (108 k-points, spin-polarised, light settings) on 4 vCPUs (Intel Xeon), summing to 2.8 min.", "r²SCAN single point (20 atoms, 324 k-points): 10 s on 16 vCPUs (Intel Xeon).", "r²SCAN relaxation, 2 runs (20 atoms): 16 s (126 k-points, 6 steps) and 28 s (324 k-points, 4 steps) on 16 vCPUs (Intel Xeon).", "r²SCAN single point with band energies (20 atoms, 144 k-points, bands at 108 k-points): 22 s on 16 vCPUs (Intel Xeon).", "Together these used 32 vCPU-minutes."]}}